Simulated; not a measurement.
{"formula": "Ca5Pd2", "space_group": "C2/c", "property": "surface energy and work function", "of": {"face": "(0 0 1)", "termination": "CaPd, with Ca at 0.74 Å beneath it as cut"}, "method": {"name": "r²SCAN on a slab", "program": "dft", "known_error": "In our r²SCAN tests, work functions were 0.2 eV too low on average and up to 0.7 (37 faces of 16 crystals), and five elements' mean surface energies within 21% of measurement; compounds' are untested."}, "notes": ["The surface stress is rough: in our test on one face of a metal, it went from 0.8 to 1.9 N/m with the mesh and the thickness.", "The cut breaks 10.8 Ca–Ca (3.65 to 3.79 Å) and 10.8 Ca–Pd (2.94 to 3.08 Å) bonds per nm², for the two new faces together.", "The slab is bare and stoichiometric. A learned potential (PET-OMat) chose its cut and starting positions, from which r²SCAN relaxed it. A reconstruction may have been missed, and no other thickness was tried."], "values": {"surface_energy_J_per_m2": 0.74, "work_function_eV": 2.94, "tensile_surface_stress_averaged_over_directions_N_per_m": 0.4, "outer_atoms_move_out_from_slab_middle_A": {"Ca": -0.03, "Pd": -0.27}}, "structure": {"cell": {"a": 16.54, "b": 6.696, "c": 7.668, "beta": 97.27}, "sites": [["Ca", "4e", 0, 0.0743, 0.25], ["Ca", "8f", 0.091, 0.3943, 0.9169], ["Ca", "8f", 0.2163, 0.079, 0.3201], ["Pd", "8f", 0.1109, 0.2099, 0.5818]], "relaxed_in": "r²SCAN", "starting_structure": "a calculated one from the Materials Project", "slab": {"atoms": 28, "thickness_A": 15.2, "surface_cell": {"a": 6.7, "b": 8.92, "gamma": 68.0}}}, "ground_state": {"method": "r²SCAN", "program": "dft", "energy_above_hull_meV_per_atom": 0, "magnetic_order": "none"}, "run_times": {"this_property": ["The learned potential PET-OMat, first guess at the structure, which DFT may not use (14 atoms): 10 s on 4 vCPUs (AMD EPYC).", "The learned potential PET-OMat, screening and relaxations of candidate slabs, 3 runs (at most 112 atoms): from 47 s (1 face) to 7.2 min (15 faces) on 16 vCPUs (AMD EPYC), summing to 8.9 min.", "r²SCAN relaxation in a fixed cell, 3 runs (28 atoms, cell with vacuum): from 38 s (30 k-points, 3 steps) to 60 s (30 k-points, 5 steps) on 16 vCPUs (AMD EPYC), summing to 2.5 min.", "r²SCAN single point, 6 runs: from 52 s (28 atoms, 72 k-points, cell with vacuum) to 1.8 min (14 atoms, 616 k-points) on 16 vCPUs (AMD EPYC), summing to 7.0 min.", "Together these used 4.9 vCPU-hours.", "These runs were for 3 cuts of its faces together."]}}